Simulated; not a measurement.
{"formula": "Be2Si2AsP3", "space_group": "C2", "property": "phonon spectrum", "method": {"name": "harmonic phonons by finite displacements in r²SCAN", "program": "The DFT code for the forces and phonopy 4.13 for the interpolation, with our own scripts for the force constants and sums", "known_error": "In our tests of r²SCAN on insulators without moments, the highest optical frequency at Γ, without any longitudinal shift, was typically 1.3% from the measured one (91 crystals) and the entropy at 298 K 1.2% (62), with nine in ten within about 6 and 4%, but one soft polar mode was 30% too low."}, "notes": ["The force constants are from frozen waves at 14 distinct wavevectors, on a superlattice that is at least 14 Å across.", "The LO–TO splitting is from Born charges and ε∞ found by perturbation theory with r²SCAN.", "The optical frequencies at Γ are without the shift of the longitudinal modes.", "The sums over the modes are given whether or not the crystal survives to each temperature, and leave out anharmonicity and thermal expansion.", "An instability between the calculated wavevectors could be missed, as could a weak one to a uniform strain.", "The Debye temperature is that of a Debye spectrum with the same mean frequency, and can lie far from the usual one, which rests on the sound waves.", "The dispersion's lines are in the reciprocal axes of the conventional cell, and run from Γ up to the wave that doubles the primitive cell. A point with * is interpolated, which is least sure for the lowest branches, and can make a real mode imaginary. At ζ = 0 the longitudinal modes have their shift for that direction.", "Wavevectors q are in the reciprocal axes of the conventional cell.", "The remaining notes are on the crystal's structure and ground state.", "The gap in r²SCAN is typically 20 to 30% too narrow, by our tests."], "values": {"has_imaginary_modes": false, "highest_frequency_cm-1": 606, "optical_frequencies_at_gamma_cm-1": [169, 171, 200, 237, 238, 251, 311, 315, 354, 433, 441, 459, 468, 475, 484, 524, 526, 560, 564, 586, 588], "highest_longitudinal_frequency_at_gamma_cm-1": 606, "frequencies_at_zone_boundary_cm-1": {"q = (1/2, 1/2, 1/2)": [114, 117, 124, 141, 150, 172, 205, 230, 269, 300, 332, 360, 440, 454, 475, 480, 487, 494, 537, 544, 550, 551, 580, 586], "q = (1, 0, 1/2)": [122, 141, 159, 171, 193, 201, 222, 236, 249, 284, 313, 313, 419, 444, 471, 481, 486, 493, 527, 531, 549, 559, 562, 578], "q = (1, 0, 0)": [122, 124, 146, 153, 157, 191, 191, 200, 237, 256, 349, 349, 428, 454, 470, 479, 488, 491, 530, 538, 571, 571, 593, 600], "q = (1/2, 1/2, 0)": [126, 146, 151, 168, 185, 203, 231, 241, 252, 277, 298, 327, 426, 436, 464, 481, 487, 493, 530, 537, 551, 555, 566, 572], "q = (0, 0, 1/2)": [135, 140, 152, 159, 178, 211, 238, 246, 252, 267, 297, 329, 422, 450, 456, 481, 484, 490, 538, 541, 549, 556, 567, 567]}, "dispersion_cm-1": {"(ζ, 0, 0)": {"ζ = 0": [0, 0, 0, 169, 171, 200, 238, 240, 251, 312, 315, 354, 433, 443, 459, 468, 475, 487, 525, 526, 563, 564, 588, 604], "ζ = 1/4*": [43, 44, 61, 168, 170, 195, 231, 233, 243, 317, 321, 347, 433, 445, 464, 471, 477, 487, 527, 530, 560, 562, 588, 603], "ζ = 1/2": [82, 82, 117, 163, 166, 186, 215, 218, 225, 317, 334, 338, 430, 449, 469, 478, 482, 487, 533, 539, 557, 559, 590, 602], "ζ = 3/4*": [110, 112, 147, 157, 160, 189, 199, 207, 211, 288, 345, 345, 428, 452, 470, 479, 487, 489, 532, 540, 565, 566, 592, 600], "ζ = 1": [122, 124, 146, 153, 157, 191, 191, 200, 237, 256, 349, 349, 428, 454, 470, 479, 488, 491, 530, 538, 571, 571, 593, 600]}, "(0, ζ, 0)": {"ζ = 0": [0, 0, 0, 169, 171, 200, 237, 238, 252, 311, 315, 354, 434, 441, 459, 468, 479, 484, 524, 528, 560, 578, 586, 595], "ζ = 1/4*": [76, 82, 117, 180, 186, 189, 217, 239, 261, 301, 311, 342, 430, 436, 464, 469, 482, 489, 525, 536, 551, 564, 579, 590], "ζ = 1/2": [127, 134, 141, 161, 197, 210, 229, 236, 260, 279, 300, 322, 426, 436, 470, 479, 488, 488, 526, 537, 546, 557, 567, 583], "ζ = 3/4*": [133, 134, 143, 168, 183, 189, 211, 212, 249, 260, 328, 335, 426, 445, 476, 480, 485, 495, 531, 543, 551, 572, 577, 584], "ζ = 1": [122, 124, 146, 153, 157, 191, 191, 200, 237, 256, 349, 349, 428, 454, 470, 479, 488, 491, 530, 538, 571, 571, 593, 600]}, "(0, 0, ζ)": {"ζ = 0": [0, 0, 0, 169, 171, 200, 238, 238, 251, 312, 315, 355, 433, 443, 462, 468, 475, 484, 526, 526, 564, 566, 588, 602], "ζ = 1/8*": [36, 46, 71, 173, 175, 197, 225, 237, 254, 310, 315, 350, 430, 443, 462, 470, 478, 488, 525, 529, 560, 564, 584, 600], "ζ = 1/4*": [75, 90, 128, 176, 182, 195, 210, 234, 256, 304, 312, 339, 425, 444, 459, 474, 481, 492, 529, 534, 555, 560, 573, 593], "ζ = 3/8*": [111, 127, 151, 166, 183, 211, 217, 238, 252, 287, 303, 331, 422, 447, 457, 480, 482, 492, 534, 539, 551, 556, 565, 580], "ζ = 1/2": [135, 140, 152, 159, 178, 211, 238, 246, 252, 267, 297, 329, 422, 450, 456, 481, 484, 490, 538, 541, 549, 556, 567, 567]}}, "density_of_states": {"bin_width_cm-1": 40, "percent_of_modes": [0, 1, 4, 9, 11, 8, 4, 7, 5, 0, 5, 10, 10, 14, 11, 0]}, "mean_frequency_cm-1": 362, "mean_frequency_by_element_cm-1": {"Be": 505, "Si": 365, "As": 192, "P": 320}, "debye_temperature_of_the_mean_frequency_K": 694, "widest_gap_cm-1": 59, "branch_groups": [{"branches": 12, "range_cm-1": [0, 360], "kinetic_energy_percent": {"P": 51, "As": 23, "Si": 19}}, {"branches": 6, "range_cm-1": [419, 496], "kinetic_energy_percent": {"Si": 58, "P": 34}}, {"branches": 6, "range_cm-1": [523, 606], "kinetic_energy_percent": {"Be": 81, "P": 15}}], "zero_point_energy_meV_per_atom": 67.2, "vibrational_free_energy_meV_per_atom": {"50 K": 67, "100 K": 66, "200 K": 59, "298 K": 44, "600 K": -37, "1000 K": -199}, "vibrational_entropy_J_per_K_mol_atoms": {"50 K": 0.7, "100 K": 3.6, "200 K": 10.9, "298 K": 17.7, "600 K": 32.7, "1000 K": 44.9}, "isochoric_heat_capacity_J_per_K_mol_atoms": {"50 K": 2.0, "100 K": 6.8, "200 K": 14.7, "298 K": 19.0, "600 K": 23.2, "1000 K": 24.3}, "isochoric_specific_heat_at_298_K_J_per_g_K": 0.629, "mean_on_site_force_constant_N_per_m": {"Be": 143, "Si": 254, "As": 212, "P": 222}, "rms_displacement_along_one_axis_at_298_K_Å": {"Be": 0.086, "Si": 0.072, "As": 0.071, "P": 0.072}, "rms_displacement_along_one_axis_at_0_K_Å": {"Be": 0.066, "Si": 0.046, "As": 0.038, "P": 0.046}, "rms_displacement_by_axis_at_298_K_Å": {"Be": {"a": 0.086, "b": 0.086, "c": 0.086}, "Si": {"a": 0.071, "b": 0.072, "c": 0.072}, "As": {"a": 0.072, "b": 0.07, "c": 0.071}, "P": {"a": 0.072, "b": 0.072, "c": 0.071}}}, "structure": {"cell": {"a": 11.519, "b": 5.168, "c": 5.174, "beta": 116.53}, "sites": [["Be", "4c", 0.128, 0, 0.8702], ["Si", "4c", 0.1268, 0.4867, 0.3824], ["As", "2a", 0, 0.761, 0], ["P", "2b", 0, 0.2283, 0.5], ["P", "4c", 0.25, 0.2424, 0.2379]], "relaxed_in": "r²SCAN", "starting_structure": "a calculated one from the Open Quantum Materials Database"}, "ground_state": {"method": "r²SCAN", "program": "dft", "energy_above_hull_meV_per_atom": 4, "magnetic_order": "none"}, "notes_on_the_results": {"notes": ["The zone's boundary is listed only where a wave doubles the cell. The softest mode there has 64% of its kinetic energy on As, 16% on Si and 15% on P. As moves furthest."]}, "run_times": {"this_property": ["r²SCAN single point, 27 runs (8 atoms, 256 k-points): 17 to 24 s each on 4 vCPUs (AMD EPYC), summing to 9.0 min.", "r²SCAN single point, 233 runs: from 8 s (16 atoms, 128 k-points) to 28 s (32 atoms, 64 k-points) on 16 vCPUs (AMD EPYC), summing to 66 min.", "r²SCAN DFPT permittivity and Born charges with their ground state (8 atoms, 144 k-points, 9×9×9 k-mesh for the density and further k-points of its own for the field's response): 37 s on 16 vCPUs (AMD EPYC).", "phonopy, phonon spectrum and thermal properties from given force constants (8 atoms): 3 s on 4 vCPUs (AMD EPYC).", "phonopy, phonon density of states from given force constants (8 atoms): 3 s on 4 vCPUs (AMD EPYC).", "phonopy, phonon dispersion from given force constants (8 atoms): 2 s on 4 vCPUs (AMD EPYC).", "Together these used 18 vCPU-hours."]}}